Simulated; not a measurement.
{"formula": "Ag8In2Al", "space_group": "C2/m", "property": "plasma frequency and Fermi velocity", "method": {"name": "r²SCAN", "program": "The DFT code and BoltzTraP2 26.3.1", "known_error": "In our tests on 28 metals, its plasma frequencies missed the measured ones by 13% in the median and were mostly too high, most of all in the magnets Fe and FeSn, at 1.7 and 2.6 times the measured."}, "notes": ["BoltzTraP2 interpolated the bands from 2046 irreducible k-points. The sums over the Fermi surface are at 300 K, without spin–orbit coupling. The plasma frequency is Drude's, unscreened. All electrons are taken to have one mean free path λ, which isn't calculated. Correlations that make electrons heavier are left out."], "values": {"plasma_frequency_eV": 6.28, "rms_fermi_velocity_1e5_m_per_s": 10.4, "resistivity_times_mean_free_path_1e-16_ohm_m2": 13.7, "lowest_plasma_frequency_eV": 5.52, "highest_plasma_frequency_eV": 7.34, "resistivity_times_mean_free_path_along_best_axis_1e-16_ohm_m2": 10.7, "resistivity_times_mean_free_path_along_worst_axis_1e-16_ohm_m2": 16.8}, "structure": {"cell": {"a": 13.633, "b": 4.572, "c": 7.765, "beta": 122.89}, "sites": [["Ag", "4i", 0.0663, 0, 0.3938], ["Ag", "4i", 0.1808, 0, 0.8899], ["Ag", "4i", 0.3097, 0, 0.6814], ["Ag", "4i", 0.4463, 0, 0.1183], ["In", "4i", 0.3346, 0, 0.3429], ["Al", "2a", 0, 0, 0]], "relaxed_in": "r²SCAN", "starting_structure": "a calculated one from the Alexandria database"}, "ground_state": {"method": "r²SCAN", "program": "dft", "energy_above_hull_meV_per_atom": 38, "magnetic_order": "none"}, "notes_on_the_results": {"notes": ["The plasma frequency is 7.34 eV along b, 5.84 along a and 5.52 normal to the ab plane, with a root mean square of 6.28. On their own k-mesh, these sums have 0.26 states per eV and atom at the Fermi level.", "The resistivity times λ is 10.7 × 10⁻¹⁶ Ω m² along b, 15.1 at 5° from a and 16.8 at 5° from the normal to the ab plane, with a harmonic mean of 13.7."]}, "run_times": {"this_property": ["r²SCAN single point with band energies, 9 runs (11 atoms, 225 k-points): from 13 s (bands at 106 k-points) to 29 s (bands at 320 k-points) on 16 vCPUs (AMD EPYC), summing to 3.5 min.", "BoltzTraP2, band interpolation and Boltzmann transport, 4 runs (11 atoms, 6 bands): from 12 s (270 irreducible k-points) to 25 s (2,046 irreducible k-points) on 4 vCPUs, summing to 68 s.", "Together these used 61 vCPU-minutes."]}}